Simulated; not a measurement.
{"formula": "KTlNpCl6", "space_group": "P-31c", "property": "Bader charges", "method": {"name": "r²SCAN+U (U = 1 eV on Np), with Bader's analysis of the density", "program": "our DFT code", "known_error": "In our tests on over 100 crystals, our DFT code's and VASP's mean charges of an element differed by 0.01 e in the median, and by about 0.3 e at most, in perchlorates, where our DFT code's match a calculation with all the electrons."}, "notes": ["A Bader charge is not an oxidation state: in a salt it's usually smaller, and in an alloy it also counts how the atoms share the space.", "Our own script averages the atoms' charges, and gives any maximum of the density on a bond between two like atoms of a non-metal or metalloid to those atoms.", "The values leave out spin–orbit coupling.", "The remaining notes are on the crystal's structure and ground state.", "The ground state's moments on neptunium are the spins alone, without the orbital moments that spin–orbit coupling brings. The real moments on neptunium, and their order, may be quite different, or they may vanish.", "With spin–orbit coupling a gap in r²SCAN+U is usually too narrow, so it needn't be nearer the real one than the gap without.", "r²SCAN+U can choose the wrong magnetic order, or give one to a crystal that really has none."], "caution": "The crystal's structure or ground state is in some doubt; see the notes after the results.", "structure": {"cell": {"a": 7.678, "c": 12.342}, "sites": [["K", "2c", "1/3", "2/3", 0.25], ["Tl", "2b", 0, 0, 0], ["Np", "2d", "2/3", "1/3", 0.25], ["Cl", "12i", 0.0506, 0.3873, 0.6295]], "relaxed_in": "r²SCAN+U (U = 1 eV on Np)", "starting_structure": "a calculated one from the Alexandria database"}, "values": {"mean_charges_e": {"K": 0.88, "Tl": 0.81, "Np": 2.36, "Cl": -0.68}, "mean_basin_volumes_Å3": {"K": 22.0, "Tl": 34.1, "Np": 18.4, "Cl": 36.2}}, "ground_state": {"method": "r²SCAN+U", "program": "our DFT code", "energy_above_hull_meV_per_atom": 21, "magnetic_order": "ferromagnetic", "kind_of_order_is_decided_in_this_method": false}, "notes_on_the_results": {"notes": ["The basins leave out 7% of the cell, where the density is under 0.001 electrons per bohr³.", "The remaining notes are on the crystal's structure and ground state.", "The magnetic order is undecided, since the lowest states are too close to rank with confidence. The spins lie 7.6 Å or more apart and hardly couple, so they would be paramagnetic at all but the lowest temperatures."]}, "run_times": {"this_property": ["Our DFT code, r²SCAN+U single point with Bader charges (18 atoms, 75 k-points, spin-polarised): 33 s on 16 vCPUs (Intel Xeon)."]}}